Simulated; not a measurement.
{"formula": "Fe3B2", "space_group": "P4/mbm", "property": "surface energy and work function", "of": {"face": "(1 0 0)", "termination": "Fe, with B at 0.33 Å beneath it as cut"}, "method": {"name": "r²SCAN on a slab", "program": "dft", "known_error": "In our r²SCAN tests on four faces of Fe and Ni, work functions were 0.25 to 1.0 eV too low, and Fe's mean surface energy matched measurement; other magnets' are untested."}, "notes": ["The slab was started in the crystal's magnetic order, and no other was tried at the face.", "The surface stress is rough: in our test on one face of a metal, it went from 0.8 to 1.9 N/m with the mesh and the thickness.", "The moments are sizes, for each element's outermost atoms, however deep those lie. Each is within a sphere whose radius is about 0.4 of its atom's shortest bond, so a change in that bond at the face changes the value by that alone.", "The cut breaks 50.0 Fe–Fe (2.50 to 2.88 Å) and 37.5 Fe–B (2.18 to 2.22 Å) bonds per nm², for the two new faces together.", "The slab is bare and stoichiometric. A learned potential (PET-OMat) chose its cut and starting positions, from which r²SCAN relaxed it. A reconstruction may have been missed, and no other thickness was tried.", "The remaining notes are on the crystal's structure and ground state.", "r²SCAN can give a metal moments that are too large, or that the real one lacks, and can choose the wrong order."], "values": {"surface_energy_J_per_m2": 3.1, "work_function_eV": 4.69, "tensile_surface_stress_averaged_over_directions_N_per_m": 2.5, "outer_atoms_move_out_from_slab_middle_A": {"Fe": -0.16}, "moment_within_spheres_of_topmost_atoms_μB": {"Fe": 2.34}, "their_moment_within_spheres_in_the_crystal_μB": {"Fe": 2.36}}, "structure": {"cell": {"a": 5.525, "c": 2.896}, "sites": [["Fe", "2a", 0, 0, 0], ["Fe", "4h", 0.1757, 0.6757, 0.5], ["B", "4g", 0.3848, 0.8848, 0]], "relaxed_in": "r²SCAN", "starting_structure": "a calculated one from the Open Quantum Materials Database", "slab": {"atoms": 20, "thickness_A": 11.0, "surface_cell": {"a": 2.9, "b": 5.52, "gamma": 90.0}}}, "ground_state": {"method": "r²SCAN", "program": "dft", "energy_above_hull_meV_per_atom": 0, "magnetic_order": "ferromagnetic"}, "notes_on_the_results": {"notes": ["Another cut of this face gives 3.07 J/m²."]}, "run_times": {"this_property": ["The learned potential PET-OMat, first guess at the structure, which DFT may not use (10 atoms): 8 s on 4 vCPUs (AMD EPYC).", "The learned potential PET-OMat, screening and relaxations of candidate slabs, 3 runs (at most 96 atoms): from 38 s (1 face) to 2.4 min (11 faces) on 16 vCPUs (AMD EPYC), summing to 3.9 min.", "r²SCAN relaxation in a fixed cell, 5 runs (spin-polarised, cell with vacuum): from 32 s (20 atoms, 91 k-points, 5 steps) to 2.1 min (60 atoms, 35 k-points, 5 steps) on 16 vCPUs (AMD EPYC), summing to 6.9 min.", "r²SCAN single point, 10 runs (spin-polarised): from 19 s (10 atoms, 2,280 k-points) to 2.8 min (60 atoms, 70 k-points, cell with vacuum) on 16 vCPUs (AMD EPYC), summing to 11 min.", "Together these used 5.9 vCPU-hours.", "These runs were for 5 cuts of its faces together."]}}